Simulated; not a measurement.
{"formula": "ZnInAlTeSe3", "space_group": "P1", "property": "Raman spectrum", "method": {"name": "harmonic modes at Γ, from force constants by displacements in r²SCAN+rVV10, and Born charges and Raman tensors by perturbation theory in r²SCAN, with Placzek's formula for a powder's areas at 532 nm and 300 K, off resonance", "program": "The DFT code, with our own scripts for the modes, their symmetries and their areas", "known_error": "In our tests on 40 insulators, half of 110 measured Raman lines were met within 1.4%, and nine in ten within 7%; the line of largest area was the one that is measured strongest in 8 of 10 crystals (whose spectra we took from memory), and no efficiency was set against a measured one."}, "notes": ["Strongest means of largest area. Widths aren't calculated, and a narrow line may stand taller.", "Only a few kinds of bond are examined in naming a mode's motion, so it may also stretch others.", "Stability away from Γ wasn't calculated.", "The values leave out spin–orbit coupling.", "The remaining notes are on the crystal's structure and ground state.", "The gap in r²SCAN+rVV10 is typically 20 to 30% too narrow, by our tests."], "caution": "Some of these results are doubtful; see the notes after them.", "values": {"lines_allowed_by_symmetry": 18, "strongest_line_cm-1": 130, "strongest_line_percent_of_area": 52, "strongest_line_efficiency_1e-9_per_cm_per_sr": 5000, "total_efficiency_1e-9_per_cm_per_sr": 9700, "lines": [{"frequency_cm-1": 68, "symmetry": "A", "area_percent_of_strongest": "<1", "kinetic_energy_and_motion": "Se 33%, Zn 28%, In 20%"}, {"frequency_cm-1": 69, "symmetry": "A", "area_percent_of_strongest": 1, "kinetic_energy_and_motion": "Se 32%, In 26%, Zn 22%"}, {"frequency_cm-1": 89, "symmetry": "A", "area_percent_of_strongest": 5, "kinetic_energy_and_motion": "Te 51%, In 18%, Se 18%"}, {"frequency_cm-1": 91, "symmetry": "A", "area_percent_of_strongest": 3, "kinetic_energy_and_motion": "Se 34%, Zn 31%"}, {"frequency_cm-1": 101, "symmetry": "A", "area_percent_of_strongest": 11, "kinetic_energy_and_motion": "Se 70%"}, {"frequency_cm-1": 105, "symmetry": "A", "area_percent_of_strongest": 21, "kinetic_energy_and_motion": "Se 62%, In 23%"}, {"frequency_cm-1": 130, "symmetry": "A", "area_percent_of_strongest": 100, "kinetic_energy_and_motion": "Se 80%, Te 19%"}, {"frequency_cm-1": 165, "symmetry": "A", "area_percent_of_strongest": 19, "kinetic_energy_and_motion": "Te 41%, Se 37%, Zn 20%"}, {"frequency_cm-1": 177, "symmetry": "A", "area_percent_of_strongest": 12, "kinetic_energy_and_motion": "Te 38%, Se 25%, In 20%"}, {"frequency_cm-1": 181, "symmetry": "A", "area_percent_of_strongest": 2, "kinetic_energy_and_motion": "Zn 45%, Se 44%; stretches Zn–Se"}, {"frequency_cm-1": 186, "symmetry": "A", "area_percent_of_strongest": 3, "kinetic_energy_and_motion": "Se 52%, Zn 39%; stretches Zn–Se"}, {"frequency_cm-1": 195, "symmetry": "A", "area_percent_of_strongest": 3, "kinetic_energy_and_motion": "Se 72%, In 20%"}, {"frequency_cm-1": 203, "symmetry": "A", "area_percent_of_strongest": 4, "kinetic_energy_and_motion": "Se 49%, Zn 43%; stretches Zn–Se"}, {"frequency_cm-1": 207, "symmetry": "A", "area_percent_of_strongest": 2, "kinetic_energy_and_motion": "Se 62%, In 36%"}, {"frequency_cm-1": 209, "symmetry": "A", "area_percent_of_strongest": 5, "kinetic_energy_and_motion": "Se 66%, In 32%"}, {"frequency_cm-1": 321, "symmetry": "A", "area_percent_of_strongest": "<1", "kinetic_energy_and_motion": "Al 86%"}, {"frequency_cm-1": 336, "symmetry": "A", "area_percent_of_strongest": "<1", "kinetic_energy_and_motion": "Al 83%, Se 16%; stretches Al–Se"}, {"frequency_cm-1": 357, "symmetry": "A", "area_percent_of_strongest": "<1", "kinetic_energy_and_motion": "Al 83%; stretches Al–Se"}], "optical_modes_by_where_symmetry_allows_them": {"Raman and infrared": "18A"}, "mean_electronic_permittivity": 6.83}, "structure": {"cell": {"a": 5.679, "b": 5.689, "c": 7, "alpha": 112.79, "beta": 113.14, "gamma": 90.7}, "sites": [["Zn", "1a", 0, 0, 0], ["In", "1a", 0.2275, 0.7398, 0.4872], ["Al", "1a", 0.4854, 0.516, 0.0021], ["Te", "1a", 0.6385, 0.1592, 0.73], ["Se", "1a", 0.1011, 0.6071, 0.7556], ["Se", "1a", 0.3877, 0.3604, 0.2429], ["Se", "1a", 0.8361, 0.891, 0.2421]], "relaxed_in": "r²SCAN+rVV10", "starting_structure": "a calculated one from the Open Quantum Materials Database"}, "ground_state": {"method": "r²SCAN+rVV10", "program": "dft", "energy_above_hull_meV_per_atom": 33, "magnetic_order": "none"}, "notes_on_the_results": {"notes": ["In the vibration at 130 cm⁻¹, with the largest move of an atom taken as 0.1 Å, the first-order changes of length include +0.02 Å for Al–Se (2.40 to 2.41 Å long), +0.04 to +0.05 Å for Zn–Se (2.47 to 2.49 Å long), +0.03 to +0.04 Å for In–Se (2.60 to 2.61 Å long), +0.02 Å for Al–Te (2.62 Å long), +0.05 Å for Zn–Te (2.63 Å long) and +0.04 Å for In–Te (2.76 Å long).", "For the three strongest lines, the sites with at least 15% of the kinetic energy are: Se2 (29%), Se3 (27%), Se1 (23%) and Te (19%) in the A line at 130 cm⁻¹; Se1 (32%), Se2 (28%) and In (23%) in the A line at 105 cm⁻¹; Te (41%) and Zn (20%) in the A line at 165 cm⁻¹. An element's sites are numbered in the structure's order.", "With a least direct gap of only 1.74 eV in r²SCAN+rVV10, the Raman strengths are rough, and in our test a gap of 1.2 eV gave ZnO the wrong strongest line. They grow fast as a gap narrows, so any error in the gap shows in them, and a laser of 2.33 eV that is near the real gap, or above it, gives other strengths, by resonance.", "Polar modes are given at their transverse frequencies, with only the Raman area that is scattered within about 15 cm⁻¹ of those. Their longitudinal and oblique waves scatter at other frequencies, up to 373 cm⁻¹, and are left out of the lines, the total and the shares."]}, "run_times": {"this_property": ["r²SCAN+rVV10 finite-difference Γ-point phonons with their ground state (7 atoms, 96 k-points): 3.0 min on 16 vCPUs (Intel Xeon).", "r²SCAN DFPT permittivity and Born charges with their ground state (7 atoms, 96 k-points, 294-point k-mesh for the density and further k-points of its own for the field's response): 2.1 min on 16 vCPUs (AMD EPYC).", "r²SCAN DFPT Raman tensors and χ⁽²⁾ with their ground state (7 atoms, 4×4×4 k-mesh, 448-point k-mesh for the density and further k-points of its own for the field's response): 5.8 min on 16 vCPUs (AMD EPYC).", "Together these used 2.9 vCPU-hours."]}}